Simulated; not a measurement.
{"formula": "Bi6MgO7(PO4)2", "space_group": "C2", "property": "refractive index and optical absorption", "method": {"name": "r²SCAN with spin–orbit coupling, by independent particles, with the shift that would give HSE06's gap without the coupling, and without excitons, local fields or phonons", "program": "dft", "known_error": "In our tests it missed 15 measured gaps of compounds of Tl, Pb or Bi by 0.4 eV on average, mostly too low, and eight refractive indices were 4% too high."}, "notes": ["Each transition is smeared by 0.1 eV, which limits how well an onset is placed.", "The remaining notes are on the crystal's structure and ground state.", "With spin–orbit coupling a gap in r²SCAN is usually too narrow, so it needn't be nearer the real one than the gap without."], "caution": "The crystal's structure or ground state is in some doubt; see the notes after the results.", "values": {"refractive_index_at_long_wavelengths": 2.13, "electronic_permittivity": 4.53, "refractive_index_at_589_nm": 2.2, "refractive_index_at_589_nm_by_polarisation": {"nearly perpendicular to the bc plane": 2.16, "along b": 2.21, "at 4° from c": 2.22}, "birefringence_at_long_wavelengths": 0.052, "birefringence_at_589_nm": 0.059, "abbe_number": 22, "onset_of_direct_absorption_at_1_per_μm_eV": 4.0, "onset_above_band_gap_eV": 0.19, "onset_of_direct_absorption_at_10_per_μm_eV": 4.52, "direct_absorption_at_589_nm_per_μm": 0, "efficiency_of_an_ideal_solar_cell_0.5_μm_thick_by_direct_absorption_percent": 0.1}, "structure": {"cell": {"a": 15.386, "b": 5.468, "c": 16.961, "beta": 104.05}, "sites": [["Bi", "4c", 0.0273, 0, 0.7416], ["Bi", "4c", 0.0306, 0.4316, 0.407], ["Bi", "4c", 0.068, 0.433, 0.9214], ["Bi", "4c", 0.0977, 0.9321, 0.0868], ["Bi", "4c", 0.1474, 0.4662, 0.2397], ["Bi", "4c", 0.21, 0.9065, 0.3896], ["Mg", "4c", 0.1831, 0.4687, 0.7588], ["P", "4c", 0.1374, 0.8426, 0.5857], ["P", "4c", 0.2133, 0.959, 0.893], ["O", "2a", 0, 0.2075, 0], ["O", "2a", 0, 0.713, 0], ["O", "4c", 0.0213, 0.1712, 0.1601], ["O", "4c", 0.0371, 0.6647, 0.1598], ["O", "4c", 0.0403, 0.8199, 0.5969], ["O", "4c", 0.0623, 0.363, 0.7053], ["O", "4c", 0.0957, 0.1501, 0.3394], ["O", "4c", 0.1031, 0.6349, 0.3404], ["O", "4c", 0.1486, 0.6929, 0.5117], ["O", "4c", 0.1611, 0.1106, 0.5778], ["O", "4c", 0.1718, 0.9642, 0.9659], ["O", "4c", 0.1695, 0.1724, 0.835], ["O", "4c", 0.1836, 0.4923, 0.0872], ["O", "4c", 0.189, 0.7166, 0.8448], ["O", "4c", 0.2081, 0.83, 0.262], ["O", "4c", 0.2003, 0.7231, 0.6633]], "relaxed_in": "r²SCAN", "starting_structure": "a guess, made by putting other elements into another crystal's structure, and relaxing or resizing it with learned potentials"}, "ground_state": {"method": "r²SCAN", "program": "dft", "energy_above_hull_meV_per_atom": 0, "magnetic_order": "none"}, "notes_on_the_results": {"notes": ["Every transition is moved up by 0.76 eV, which without the coupling would make the least direct gap 4.20 eV, as in HSE06. The coupling narrows r²SCAN's least direct gap by 0.38 eV, to 3.05 eV, which the shift makes 3.81 eV. It narrows r²SCAN's band gap by 0.39 eV, and the same change turns the 4.20 eV in HSE06 into 3.81 eV.", "Some polarisation reaches 1 per μm at 3.92 eV, and at 4.18 eV all of them do, a spread of 0.27 eV. The first polarisation lies at 21° from a and the last along b, 90° apart.", "Up to 11 eV, the mean ε₂, smoothed by 0.1 eV, has peaks of 5.6 at 5.7 eV and 5.5 at 8.5 eV.", "Without the coupling, by the same functional and shift, absorption would reach 1 per μm at 4.44 eV, which is 0.24 eV above its band gap of 4.20 eV; the spread between polarisations would be 0.50 eV; the index at 589 nm would be 2.14; the Abbe number would be 27.3; a film's efficiency would be 0.0%.", "The remaining notes are on the crystal's structure and ground state.", "The ground state's band edges weren't searched for again with spin–orbit coupling, so its gap with that may be too wide.", "Without spin–orbit coupling, a wide gap in r²SCAN of an oxide of Bi is typically within about 10% of the measured edge of absorption."]}, "run_times": {"this_property": ["r²SCAN single point, 2 runs (48 atoms): 24 s (25 k-points) and 61 s (80 k-points) on 16 vCPUs (AMD EPYC).", "HSE06 single point with band energies (48 atoms, 15 k-points, bands at 5 k-points): 81 s on 32 vCPUs (AMD EPYC).", "r²SCAN+SOC single point with band energies (48 atoms, 25 k-points, with a search for the band edges over many further k-points): 1.8 min on 16 vCPUs (AMD EPYC).", "r²SCAN+SOC single point with independent-particle optics (48 atoms, 25 k-points, 200-point k-mesh for the optics, 692 bands): 22 min on 16 vCPUs (AMD EPYC).", "r²SCAN single point with independent-particle optics, 2 runs (48 atoms, 346 bands): 1.9 min (30 k-points, k·p interpolation between the k-points) and 4.5 min (25 k-points, 200-point k-mesh for the optics) on 16 vCPUs (AMD EPYC).", "Together these used 9.1 vCPU-hours."]}}